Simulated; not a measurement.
{"formula": "Zr5In4Al", "space_group": "P4/mmm", "property": "orbital make-up of the electronic states", "method": {"name": "r²SCAN, with Löwdin's projections of the states", "program": "our DFT code", "known_error": "In our tests on 61 crystals, our DFT code and VASP agreed within 0.05 eV on a centre and 1 point on a share nine times in ten, but another choice of orbitals often changes a share by 10 to 60% of itself, and typically moves a centre by 0.1 eV, or by 0.3 for an early metal's d and 0.7 for a metal's p."}, "notes": ["Our DFT code projects the states on free atoms' orbitals, made orthogonal by Löwdin's method, and our own script averages over energy, so counts and shares are approximate.", "A shell's centre is the mean energy of the middle 80% of its filled states, over all its element's atoms, and its marks are the means around their 10% and 90% points. Its count includes its share of the bonds, so a formally empty shell has one too.", "Energies are from the Fermi level, and states are counted down to −17 eV. A shell may have gaps between its marks, so its centre is a mean and needn't be a level. Weight in a distant band can pull a mark far out, and the centre too.", "Densities of states are of both spins, and are converged to about 5%, except beside narrow peaks and in dips. Those at the Fermi level are averaged over about 0.1 eV, so beside a steep edge they take in its tail.", "The rest of the states lies in shells that aren't named, such as most elements' outer s, or in no orbital, as between the atoms. Most metals' empty p shells aren't projected on, so their neighbours' counts and shares take in part of that weight.", "These states are calculated without spin–orbit coupling, which would split In 5p."], "structure": {"cell": {"a": 3.12, "c": 21.995}, "sites": [["Zr", "1a", 0, 0, 0], ["Zr", "2g", 0, 0, 0.2026], ["Zr", "2g", 0, 0, 0.4098], ["In", "2h", 0.5, 0.5, 0.1016], ["In", "2h", 0.5, 0.5, 0.3053], ["Al", "1d", 0.5, 0.5, 0.5]], "relaxed_in": "r²SCAN", "starting_structure": "a calculated one from the Alexandria database"}, "values": {"filled_shells": {"Zr 4d": {"electrons_per_atom": 3.1, "centre_eV": -1.6, "lower_mark_eV": -4.6, "upper_mark_eV": -0.3}, "In 5s": {"electrons_per_atom": 1.1, "centre_eV": -6.17, "lower_mark_eV": -8.3, "upper_mark_eV": -3.1}, "In 5p": {"electrons_per_atom": 2.3, "centre_eV": -2.79, "lower_mark_eV": -6.6, "upper_mark_eV": -0.8}, "Al 3p": {"electrons_per_atom": 2.2, "centre_eV": -2.57, "lower_mark_eV": -5.7, "upper_mark_eV": -0.9}}, "states_at_the_fermi_level_per_eV_per_atom": 0.58, "mean_states_per_eV_per_atom_in_ranges_from_the_fermi_level": {"−1.5 to 0 eV": 0.75, "−0.3 to 0 eV": 0.72, "0 to 0.3 eV": 0.59, "0 to 1.5 eV": 0.54}, "shares_at_the_fermi_level_percent": {"Zr 4d": 78, "In 5p": 12, "Al 3p": 3, "In 5s": 2, "the rest": 6}, "states_at_the_fermi_level_per_eV_per_atom_of_its_element": {"Zr 4d": 0.9, "In 5s": 0.023, "In 5p": 0.17, "Al 3p": 0.19}}, "ground_state": {"method": "r²SCAN", "program": "our DFT code", "energy_above_hull_meV_per_atom": 11, "magnetic_order": "none"}, "notes_on_the_results": {"notes": ["Within 1.5 eV of the Fermi level the density of states, per eV and atom and averaged over about 0.1 eV, is highest (0.85) at −0.70 eV. It stays above half of that from −2.98 to +0.42 eV, which reaches beyond those 1.5 eV. Within 1.5 eV of the Fermi level it is lowest (0.38) at +0.75 eV."]}, "run_times": {"this_property": ["Our DFT code, r²SCAN single point with density of states (10 atoms, 363 k-points, 1,323-point k-mesh for the density of states): 18 s on 16 vCPUs (AMD EPYC)."]}}